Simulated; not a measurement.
{"formula": "CaBi2HfO6", "space_group": "R3", "property": "Seebeck coefficient against doping and temperature", "of": {"carriers": "electrons"}, "method": {"name": "Boltzmann equation at a constant relaxation time, on r²SCAN's bands with spin–orbit coupling", "program": "The DFT code and BoltzTraP2 26.3.1", "known_error": "In our only tests with gaps over 1 eV in r²SCAN, on three oxides and TiCoSb, whose gaps reach 2.2 eV, it fell short of all 14 measured coefficients, typically by a third."}, "notes": ["BoltzTraP2 interpolated the bands from 187 k-points that symmetry leaves distinct, and misses further points near the edges by about 1 meV.", "Each mass is that of one parabolic band with as many electrons and the same conductivity or Seebeck coefficient.", "The values without an axis are for grains of all orientations side by side.", "While one sign of carrier conducts, the coefficient depends on how the relaxation time changes with energy, and not on its length. The second set of values has scattering in proportion to the density of states, which in doped crystals missed measurements by more, nearly always falling short, and sometimes had the wrong sign.", "The highest power factor is sought among the dopings of 10¹⁷ to 10²¹ per cm³ that give the coefficient the carriers' own sign, and leave the Fermi level within 0.5 eV of the gap.", "Doping only moves the Fermi level in the static crystal's bands, which is crude at 10²¹ per cm³. Phonon drag and polarons are left out, and whether the crystal can be so doped or so heated isn't calculated.", "The remaining notes are on the crystal's structure and ground state.", "With spin–orbit coupling a gap in r²SCAN is usually too narrow, so it needn't be nearer the real one than the gap without."], "values": {"net_doping_per_cm3": [1e+18, 1e+19, 1e+20, 1e+21], "seebeck_coefficient_microvolt_per_K": {"300 K": [-579, -382, -191, -51], "600 K": [-663, -465, -270, -96], "900 K": [-712, -514, -317, -132]}, "seebeck_coefficient_with_scattering_by_density_of_states_microvolt_per_K": {"300 K": [-527, -330, -143, -3], "600 K": [-606, -408, -213, -38], "900 K": [-656, -458, -261, -76]}, "seebeck_coefficient_by_axis_microvolt_per_K": {"a": {"300 K": [-581, -384, -193, -55], "600 K": [-667, -469, -274, -103], "900 K": [-718, -520, -323, -138]}, "c": {"300 K": [-574, -377, -187, -41], "600 K": [-653, -455, -259, -79], "900 K": [-697, -499, -301, -112]}}, "conductivity_over_relaxation_time_1e18_per_ohm_m_s": {"300 K": [0.028, 0.28, 2.7, 18], "600 K": [0.022, 0.22, 2.1, 15], "900 K": [0.016, 0.16, 1.6, 12]}, "conductivity_over_relaxation_time_by_axis_1e18_per_ohm_m_s": {"a": {"300 K": [0.029, 0.29, 2.8, 20], "600 K": [0.023, 0.23, 2.2, 17], "900 K": [0.018, 0.18, 1.7, 14]}, "c": {"300 K": [0.025, 0.25, 2.4, 16], "600 K": [0.019, 0.19, 1.8, 12], "900 K": [0.013, 0.13, 1.3, 9.4]}}, "fermi_level_above_the_conduction_band_bottom_eV": {"300 K": [-0.11, -0.05, 0.02, 0.15], "600 K": [-0.28, -0.16, -0.04, 0.13], "900 K": [-0.48, -0.3, -0.12, 0.09]}, "conductivity_mass_in_electron_masses": {"300 K": [1.0, 1.0, 1.1, 1.5], "600 K": [1.3, 1.3, 1.4, 1.9], "900 K": [1.7, 1.7, 1.8, 2.3]}, "seebeck_mass_in_electron_masses": {"300 K": [1.9, 1.9, 1.9, 1.7], "600 K": [1.9, 1.9, 1.9, 1.7], "900 K": [1.8, 1.8, 1.8, 1.7]}, "highest_power_factor_over_relaxation_time_1e10_W_per_m_K2_s": {"300 K": 10, "600 K": 19, "900 K": 24}, "doping_at_that_power_factor_per_cm3": {"300 K": 2e+20, "600 K": 3e+20, "900 K": 5e+20}, "seebeck_coefficient_at_that_power_factor_microvolt_per_K": {"300 K": -156, "600 K": -174, "900 K": -184}, "gap_of_these_bands_eV": 3.02}, "structure": {"cell": {"a": 5.913, "c": 14.847}, "sites": [["Ca", "3a", 0, 0, 0], ["Bi", "3a", 0, 0, 0.2172], ["Bi", "3a", 0, 0, 0.7148], ["Hf", "3a", 0, 0, 0.5053], ["O", "9b", 0.0123, 0.4195, 0.78], ["O", "9b", 0.0284, 0.7519, 0.6079]], "relaxed_in": "r²SCAN", "starting_structure": "a calculated one from the Alexandria database"}, "ground_state": {"method": "r²SCAN", "program": "dft", "energy_above_hull_meV_per_atom": 54, "magnetic_order": "none"}, "notes_on_the_results": {"notes": ["The bands have a gap of 3.02 eV, against a gap of 3.60 eV without spin–orbit coupling.", "Within 0.3 eV of their bottom, the conduction bands have minima at a point near k = (0.14, 0.38, 1.05) (6 valleys, in one spin–orbit branch). Here k is in the reciprocal axes of the conventional cell. Valleys with a barrier of under 15 meV between them count as one. Where the coupling parts the spins, a valley that is named for a point may lie beside it.", "The remaining notes are on the crystal's structure and ground state.", "Without spin–orbit coupling, a wide gap in r²SCAN of an oxide of Bi is typically within about 10% of the measured edge of absorption."]}, "run_times": {"this_property": ["r²SCAN+SOC single point with band energies, 3 runs (10 atoms, 4×4×4 k-mesh): from 7 s (bands at 7 k-points) to 27 s (bands at 160 k-points) on 16 vCPUs (AMD EPYC), summing to 47 s.", "BoltzTraP2, band interpolation and Boltzmann transport (10 atoms, 12 bands, 187 irreducible k-points): 9 s on 4 vCPUs (AMD EPYC).", "BoltzTraP2, band interpolation and search for valleys (10 atoms, 12 bands, 187 irreducible k-points): 4 s on 4 vCPUs (AMD EPYC).", "Together these used 13 vCPU-minutes."]}}